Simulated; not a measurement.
{"formula": "TaSeS", "space_group": "P-3m1", "property": "one free layer's structure and bands, and the energy to peel it off the crystal", "method": {"name": "r²SCAN+rVV10", "program": "dft", "known_error": "Layers with moments or a Hubbard U are all but untested against measurement, and in our tests of r²SCAN+rVV10 on others its exfoliation energies lay within the wide scatter of measurements for three crystals and 35% under the one measurement for a fourth, and of gapless layers only graphene has been compared, whose work function it put 0.3 eV too low."}, "notes": ["The layer is polar, so its work functions are for its lower face and then its upper one, by the heights in its structure.", "The layer's values leave out spin–orbit coupling.", "The free layer keeps the order of spins that it has within the crystal, and no other was tried.", "r²SCAN can give a metal moments that the real one lacks, so the layer's may be false, and so may the bands that it has with them.", "The shortest contact between the crystal's layers is S–S.", "The layer was relaxed with about 14 Å of vacuum between its images, keeping its symmetry, and wasn't tested for distortions or unstable vibrations. Its cell is converged to about 0.3% by its stress, with any steps made between relaxations in fixed cells.", "The space group and the ground state are the bulk crystal's, as are the sizes of the errors in the later notes, though their warnings about the method hold for the layer too.", "The remaining notes are on the crystal's structure and ground state.", "The magnetic orders were compared without spin–orbit coupling, which is strong on Ta, and can change which is lowest."], "caution": "Some of these results are doubtful; see the notes after them.", "structure": {"free_layer": {"layer_group_in_its_standard_setting": "p3m1", "cell": {"a": 3.392, "b": 3.392, "gamma": 120.0}, "columns": ["element", "x", "y", "height_Å", "moment_within_its_sphere_μB"], "atoms": [["Ta", 0.0, 0.0, -0.104, 0.32], ["Se", 0.6667, 0.3333, 1.607, 0.01], ["S", 0.6667, 0.3333, -1.607, 0.04]], "relaxed_in": "r²SCAN+rVV10"}, "bulk_crystal": {"cell": {"a": 3.392, "c": 12.592}, "sites": [["Ta", "2c", 0, 0, 0.2357], ["Se", "2d", "1/3", "2/3", 0.3716], ["S", "2d", "1/3", "2/3", 0.1163]], "relaxed_in": "r²SCAN+rVV10", "starting_structure": "a calculated one from the Alexandria database"}}, "values": {"exfoliation_energy_meV_per_Å2": 22.4, "exfoliation_energy_meV_per_atom": 74, "exfoliation_energy_from_a_better_stacking_meV_per_Å2": 23.0, "layer_band_gap_eV": 0.0, "layer_states_at_fermi_level_per_eV_per_atom": 0.52, "layer_work_function_eV": [5.76, 5.54], "layer_step_in_vacuum_level_eV": 0.22, "layer_magnetic_order": "ferromagnetic", "layer_net_moment_μB_per_formula_unit": 0.71, "layer_thickness_between_outermost_nuclei_Å": 3.21, "layer_strain_when_freed_percent": 0.0, "layer_spacing_in_the_crystal_Å": 6.3, "shortest_contact_between_layers_Å": 3.52}, "ground_state": {"method": "r²SCAN+rVV10", "program": "dft", "energy_above_hull_meV_per_atom": 6, "magnetic_order": "ferromagnetic", "kind_of_order_is_decided_in_this_method": false}, "notes_on_the_results": {"notes": ["By an estimate from runs of rigid layers, the crystal would gain 0.6 meV/Å² by sliding its layers to another stacking.", "The remaining notes are on the crystal's structure and ground state.", "The crystal's relaxation began in space group C2/m with 6 atoms in the primitive cell, and ended within 0.03 Å of the higher symmetry of space group P-3m1.", "The magnetic order is undecided, since the lowest states are too close to rank with confidence. DFT often gives a metal weak moments that the real one lacks, so this one's may not be real.", "Spin–orbit coupling takes the ground state's density of states at the Fermi level from 0.45 to 0.59 per eV per atom."]}, "run_times": {"this_property": ["r²SCAN+rVV10 single point, 8 runs (6 atoms, 1,536 k-points, spin-polarised): 26 to 54 s each on 16 vCPUs (AMD EPYC), summing to 4.6 min.", "r²SCAN+rVV10 single point, 2 runs (3 atoms, 256 k-points, spin-polarised, cell with vacuum): 8 to 15 s each on 4 vCPUs (AMD EPYC).", "r²SCAN+rVV10 relaxation in a fixed cell, 2 runs (3 atoms, 256 k-points, spin-polarised, cell with vacuum, 4 steps): 8 s each on 16 vCPUs.", "r²SCAN+rVV10 single point with band energies, 2 runs (3 atoms, 256 k-points, spin-polarised, cell with vacuum): 10 s (bands at 168 k-points) and 11 s (bands at 128 k-points) on 16 vCPUs (AMD EPYC).", "Together these used 85 vCPU-minutes."]}}